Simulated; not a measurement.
{"formula": "CsCdInTe3", "space_group": "C2/c", "property": "relaxed structure and ground state", "method": {"name": "r²SCAN", "program": "ABINIT 10.8.3", "in_general": "The crystal is relaxed with density functional theory in ABINIT, a plane-wave PAW code, using r²SCAN, a meta-GGA functional, with spin. DFT starts from a learned potential's guess (PET-MAD or PET-OMat) where that lies near the starting structure, and from the starting structure too where the guess goes far. A few collinear magnetic orders are tried wherever a moment survives, and the relaxation keeps the starting symmetry unless such an order lowers it. All this is at 0 K, for perfectly ordered crystals, without zero-point energy, spin–orbit coupling, a Hubbard U or long-range dispersion forces. ABINIT's PAW files are the JTH set, which was made with PBE.", "caveats": ["Spin–orbit coupling, which is left out, may narrow this gap. In our tests on 257 tellurides, pooled over methods from PBE and r²SCAN to hybrids and G₀W₀, it took 0.2 eV off the gap in the median, and up to 0.6."]}, "structure": {"cell": {"a": 12.728, "b": 12.728, "c": 24.768, "beta": 97.37}, "sites": [["Cs", "8f", 0.0813, 0.3119, 0.0769], ["Cs", "8f", 0.1678, 0.0628, 0.423], ["Cd", "4e", 0, 0.4398, 0.25], ["Cd", "4e", 0, 0.9351, 0.25], ["Cd", "8f", 0.2476, 0.3124, 0.75], ["In", "8f", 0.0318, 0.3125, 0.8777], ["In", "8f", 0.2183, 0.0623, 0.6227], ["Te", "8f", 0.0759, 0.1873, 0.5528], ["Te", "8f", 0.0984, 0.0718, 0.1801], ["Te", "8f", 0.1169, 0.447, 0.6797], ["Te", "8f", 0.1333, 0.3034, 0.32], ["Te", "8f", 0.1519, 0.1782, 0.8203], ["Te", "8f", 0.1743, 0.4374, 0.9473]], "relaxed_in": "r²SCAN", "starting_structure": "a measured one from the Crystallography Open Database", "before_relaxation": {"space_group": "C2/c", "cell": {"a": 12.523, "b": 12.517, "c": 24.441, "beta": 97.38}, "sites": [["Cs", "8f", 0.0813, 0.3122, 0.0762], ["Cs", "8f", 0.1681, 0.0627, 0.4238], ["Cd", "4e", 0, 0.4395, 0.25], ["Cd", "4e", 0, 0.9357, 0.25], ["Cd", "8f", 0.2478, 0.3127, 0.75], ["In", "8f", 0.0321, 0.3124, 0.8782], ["In", "8f", 0.218, 0.0625, 0.6221], ["Te", "8f", 0.0756, 0.1875, 0.552], ["Te", "8f", 0.0979, 0.0718, 0.1795], ["Te", "8f", 0.1172, 0.4477, 0.6793], ["Te", "8f", 0.1331, 0.3033, 0.3205], ["Te", "8f", 0.1525, 0.1774, 0.8206], ["Te", "8f", 0.1746, 0.4374, 0.9479]]}}, "values": {"volume_Å3_per_atom": 41.45, "density_g_per_cm3": 4.96, "formation_energy_eV_per_atom": -0.819, "band_gap_eV": 1.67, "least_direct_gap_eV": 1.67, "magnetic_order": "none"}, "measured": ["Measured at an unlisted temperature: a = 12.523 Å, b = 12.517 Å, c = 24.441 Å and β = 97.38° (Li et al., Chemistry of Materials, 2013; COD 4001777). The relaxed volume is 4.7% larger. In the measured cell, the relaxed fractional coordinates put every atom within 0.02 Å of its measured place."], "notes_on_the_results": {"notes": ["Relaxed CsCdInTe₃: space group C2/c, 48 atoms in the primitive cell, 41.45 Å³ per atom, 4.96 g/cm³", "Neighbours: Cs1 and Cs2 have 8 Te (6 at 3.89 to 3.98 and 2 at 4.54 Å) and 2 Cs at 4.48 to 4.52 Å. Cd1, Cd2 and Cd3 have 4 Te at 2.83 to 2.85 Å [CdTe₄ tetrahedron, angles 105 to 119°]. In1 and In2 have 4 Te at 2.80 to 2.83 Å [InTe₄ tetrahedron, angles 105 to 120°]. Te1 and Te6 have 2 In at 2.83 Å (105° apart) and 4 Cs (2 at 3.89 to 3.90 and 2 at 4.54 Å). Te2, Te3, Te4 and Te5 have 1 In at 2.80 Å, 2 Cd at 2.83 to 2.85 Å and 2 Cs at 3.97 to 3.98 Å.", "Formation energy: −0.819 eV per atom, from bcc Cs (space group Im-3m), hcp Cd (space group P6_3/mmc), fcc In (space group Fm-3m) and trigonal Te (space group P3_121).", "Magnetism: no moments survive from a start with parallel spins.", "Band gap (r²SCAN): 1.67 eV, direct, at Γ. Spin–orbit coupling, which is left out, may narrow this gap. In our tests on 257 tellurides, pooled over methods from PBE and r²SCAN to hybrids and G₀W₀, it took 0.2 eV off the gap in the median, and up to 0.6."]}, "run_times": {"this_calculation": ["The learned potential PET-MAD, first guess at the structure, which DFT may not use (48 atoms): 14 s on 4 vCPUs (AMD EPYC).", "ABINIT, r²SCAN single point (48 atoms, 4 k-points, spin-polarised, light settings): 41 min on 16 vCPUs (AMD EPYC).", "The learned potential PET-OMat, finite-difference Hessian to precondition DFT's relaxation, 2 runs (48 atoms): 16 to 21 s each on 4 vCPUs (AMD EPYC).", "ABINIT, r²SCAN relaxation, 2 runs (48 atoms): 2.1 h (15 k-points, 3 steps) and 3.0 h (4 k-points, 6 steps) on 16 vCPUs (AMD EPYC).", "ABINIT, r²SCAN single point with band energies (48 atoms, 9 k-points, bands at 38 k-points): 2.3 h on 16 vCPUs (AMD EPYC).", "Together these used 129 vCPU-hours."]}}